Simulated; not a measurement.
{"formula": "PdCu5Zn6", "space_group": "Cmmm", "property": "Bader charges", "method": {"name": "r²SCAN, with Bader's analysis of the density", "program": "our DFT code", "known_error": "In our tests on over 100 crystals, our DFT code's and VASP's mean charges of an element differed by 0.01 e in the median, and by about 0.3 e at most, in perchlorates, where our DFT code's match a calculation with all the electrons."}, "notes": ["Sites are numbered by element in the order of the structure's list, and are given only where an element's atoms differ by 0.05 e or more.", "A Bader charge is not an oxidation state: in a salt it's usually smaller, and in an alloy it also counts how the atoms share the space.", "Our own script averages the atoms' charges, and gives any maximum of the density on a bond between two like atoms of a non-metal or metalloid to those atoms.", "Electrons between the atoms, as in an electride, count as an atom's unless the density has a maximum there."], "values": {"mean_charges_e": {"Pd": -0.62, "Cu": -0.14, "Zn": 0.22}, "charges_of_unlike_sites_e": {"Cu1": -0.16, "Cu2": -0.09, "Cu3": -0.18, "Zn1": 0.26, "Zn2": 0.2}, "mean_basin_volumes_Å3": {"Pd": 16.8, "Cu": 12.7, "Zn": 12.1}}, "structure": {"cell": {"a": 3.937, "b": 11.84, "c": 6.564}, "sites": [["Pd", "2a", 0, 0, 0], ["Cu", "2d", 0, 0, 0.5], ["Cu", "4i", 0, 0.3295, 0], ["Cu", "4j", 0, 0.3322, 0.5], ["Zn", "4l", 0, 0.5, 0.257], ["Zn", "8n", 0, 0.1678, 0.2545]], "relaxed_in": "r²SCAN", "starting_structure": "a calculated one from the Alexandria database"}, "ground_state": {"method": "r²SCAN", "program": "our DFT code", "energy_above_hull_meV_per_atom": 13, "magnetic_order": "none"}, "notes_on_the_results": {"notes": ["The remaining notes are on the crystal's structure and ground state.", "The crystal's relaxation began in space group C2/m with 12 atoms in the primitive cell, and ended within 0.03 Å of the higher symmetry of space group Cmmm."]}, "run_times": {"this_property": ["Our DFT code, r²SCAN single point with Bader charges (12 atoms, 540 k-points): 62 s on 4 vCPUs (AMD EPYC)."]}}